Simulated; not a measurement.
{"material": "amorphous Ge₄₇As₁₆Se₃₇", "nominal_atomic_percent": {"As": 16.0, "Ge": 47.0, "Se": 37.0}, "how_its_cells_were_made": "A learned potential (a NEP) cooled 6 melts of about 100 atoms (starting temperature 1200 K) at 0.7 K/ps, under 0.3 GPa, and another, PET-MAD, annealed them. VASP, in r²SCAN+rVV10 without spin, then relaxed each glass's atoms and volume at 0 K. The melts were cooled under a load, which was chosen to bring six trial glasses near their measured densities. So fast a quench leaves more disorder than a real glass has, and the composition may really crystallise or unmix.", "cell": "Number 3 of 6. One cell's values scatter about the glass's.", "atoms_in_the_cell": {"As": 16, "Ge": 47, "Se": 37}, "structure": {"method": "A learned potential's quench, last relaxed in r²SCAN+rVV10 by our DFT code.", "cubic_cell_side_angstrom": 13.722, "positions_angstrom": {"As": [[1.91, 10.07, 7.0], [7.91, 12.77, 11.27], [8.31, 4.79, 9.18], [1.95, 6.88, 2.09], [9.25, 2.77, 12.64], [1.79, 12.38, 7.9], [12.27, 8.68, 2.95], [10.7, 5.65, 9.02], [1.85, 6.56, 12.32], [7.19, 13.16, 13.58], [2.34, 5.37, 4.0], [10.2, 7.54, 10.55], [10.74, 0.47, 4.64], [12.11, 10.79, 8.96], [9.34, 1.06, 10.87], [3.79, 4.31, 0.65]], "Ge": [[8.56, 1.25, 0.78], [5.62, 2.76, 0.3], [2.46, 13.51, 5.82], [2.25, 2.26, 5.71], [7.94, 9.81, 7.78], [7.83, 8.0, 2.88], [12.59, 1.11, 8.89], [1.89, 10.29, 4.57], [4.2, 7.86, 2.13], [2.54, 0.5, 0.44], [10.69, 6.87, 6.88], [13.1, 12.72, 7.53], [7.01, 3.67, 12.24], [4.7, 7.92, 8.99], [4.1, 9.86, 3.58], [7.27, 5.67, 7.16], [1.07, 12.57, 1.58], [4.34, 9.86, 7.36], [12.5, 12.44, 5.09], [10.14, 9.73, 0.13], [2.86, 4.37, 12.07], [13.6, 9.21, 10.25], [7.9, 6.73, 10.66], [7.62, 1.99, 6.13], [0.61, 3.86, 3.09], [11.32, 6.41, 3.27], [11.8, 0.81, 11.28], [4.88, 0.55, 13.09], [4.99, 13.29, 6.28], [7.55, 11.48, 1.79], [11.38, 7.2, 12.78], [3.88, 10.61, 0.16], [8.94, 12.76, 5.52], [2.38, 7.26, 9.93], [4.29, 3.77, 5.25], [1.19, 2.67, 11.26], [12.75, 12.97, 0.16], [9.82, 9.78, 9.52], [0.82, 8.23, 3.84], [9.71, 11.08, 11.68], [13.3, 5.98, 11.65], [10.41, 0.28, 2.18], [8.95, 1.65, 8.32], [5.99, 3.03, 10.04], [2.29, 2.63, 1.69], [1.07, 12.51, 4.03], [11.54, 10.1, 4.85]], "Se": [[3.73, 1.9, 3.54], [6.86, 8.84, 9.97], [1.02, 2.25, 8.86], [7.69, 9.37, 0.53], [7.06, 2.43, 2.19], [4.69, 1.07, 10.77], [12.26, 1.41, 1.23], [10.92, 11.69, 1.67], [7.15, 6.01, 12.77], [12.9, 9.12, 12.52], [4.24, 4.75, 10.2], [5.59, 9.43, 5.33], [12.54, 4.86, 1.87], [4.59, 8.4, 13.56], [5.92, 6.38, 2.71], [1.14, 0.44, 12.17], [2.13, 9.77, 10.39], [1.23, 6.68, 5.66], [11.4, 5.25, 5.35], [8.46, 7.63, 6.36], [4.35, 11.89, 12.04], [6.72, 13.02, 4.57], [12.81, 3.65, 11.84], [13.43, 6.99, 9.28], [0.0, 2.41, 4.87], [5.34, 1.84, 7.1], [9.15, 12.89, 7.89], [12.18, 8.78, 6.8], [1.66, 10.32, 0.93], [7.61, 4.27, 5.3], [5.01, 6.21, 7.21], [9.18, 10.44, 4.88], [11.9, 12.07, 11.1], [11.1, 2.53, 7.67], [5.25, 11.94, 8.22], [9.28, 6.14, 2.12], [4.9, 11.68, 2.12]]}}, "density": {"method": "The volume that VASP's r²SCAN+rVV10 gave after the learned potential's quench.", "known_error": "It was about 4% under the measured density in 32 chalcogenide glasses and films.", "g_per_cm3": 4.84}, "thermal_conductivity": {"method": "Calculated by the harmonic theory of Allen and Feldman, in r²SCAN+rVV10 without spin, by our plane-wave PAW DFT code. That relaxed the cell's atoms again at its volume, to 0.003 eV/Å, and found its force constants by perturbation theory, at 300 eV and Γ. They were interpolated to 4×4×4 wavevectors, with the long-ranged forces of the Born charges. A mode's diffusivity sums its couplings to the others by the heat flux, and we gave that sum's delta function a Gaussian's standard deviation of 0.46 meV, which is four spacings of the lower half of the modes. The modes have Bose–Einstein statistics, and the structure is frozen at every temperature. Anharmonicity, the long free paths of sound waves, any electrons' heat and a film's interfaces are left out.", "known_error": "It usually reads low, and it failed its check on changes. For about 35 chalcogenide glasses and films at room temperature, it gave a median of about 0.75 of the measured value, and 0.6 to 1.15 for eight in ten. Most bulk selenides read about 0.7, as did Ge₂Sb₂Te₅, the best-measured film, while one laboratory's films and two Te-rich glasses mostly read high. It followed the changes among bulk Ge–Ga–Se glasses, but among like tellurides it did worse than assuming none. Other temperatures are unchecked, and many such glasses soften or crystallise below 600 K.", "at_300_k_w_per_m_k": 0.217, "along_x_y_and_z_at_300_k_w_per_m_k": [0.256, 0.22, 0.176], "by_temperature_w_per_m_k": {"100 K": 0.189, "150 K": 0.205, "200 K": 0.212, "250 K": 0.215, "300 K": 0.217, "400 K": 0.219, "500 K": 0.22, "600 K": 0.221}}, "dielectric_response": {"method": "Perturbation theory in r²SCAN+rVV10 by our DFT code, on one shifted k-point, with the ions' part from the harmonic modes at Γ. One soft mode can dominate that part in a cell.", "known_error": "These weren't checked against measurements, and defect levels in a quenched cell's gap can inflate them. In 99 chalcogenide cells the electronic constant was a median 6% above that of a method in VASP, and the static one 9%. In this cell, the program warned that the k-points may be too few for this response.", "electronic_dielectric_constant": 14.1, "static_dielectric_constant": 21.8, "mean_born_charges_e": {"As": -0.47, "Ge": 1.71, "Se": -1.97}}, "run_times": ["r²SCAN+rVV10 relaxation, perturbation theory with a field and Allen–Feldman sums in our DFT code (100 atoms): 894 s on 16 vCPUs (AMD EPYC)."]}